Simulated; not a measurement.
{"formula": "NiZrBr6", "space_group": "P-31m", "property": "magnetic ordering temperature, exchange couplings and magnons", "method": {"name": "r²SCAN+U+rVV10 (U = 2.4 eV on Ni) fit to collinear orders' energies, with a classical Monte Carlo", "program": "The DFT code and UppASD 6.0.2", "known_error": "On oxides and fluorides with a U it was mostly too low, and came within a quarter of the measured ordering temperature for 7 of 9 in our first test but only 1 of 11 in a second, where it gave 0.1 to 2 times the measured one, and it was far too high for a ferromagnetic iodide."}, "notes": ["These values belong to the calculated collinear order, which may well not be the real one, and another order would have others.", "The couplings are from the energies of collinear orders, with the relaxed crystal held. 14 runs were made, in cells of up to 32 atoms. The k-meshes have 12 to 32 points.", "The model leaves out anisotropy, which can hold a collinear order against a small gain.", "The Curie–Weiss temperature is much rougher than an ordering temperature, and can have the wrong sign where couplings compete.", "A coupling's neighbours are the number of such pairs that an atom of its first site has, on average.", "With the same couplings, quantum spins S would have mean-field and Curie–Weiss temperatures (S + 1)/S times as large as these classical ones.", "With a U the couplings and magnons may still be too strong. Classical spins order too low, which can hide that in the temperature.", "The remaining notes are on the crystal's structure and ground state.", "In our tests on five chlorides and bromides, the gap in r²SCAN with a U was up to 1.5 eV too narrow.", "r²SCAN+U+rVV10 can choose the wrong magnetic order, or give one to a crystal that really has none."], "caution": "Some of these results are doubtful; see the notes after them.", "values": {"neel_temperature_K": null, "mean_field_temperature_K": null, "curie_weiss_temperature_K": -5.2, "model_keeps_the_order": false, "magnon_bandwidth_meV": null, "mean_spins_with_what_they_induce_μB": {"Ni": 2.0}, "chief_couplings": [{"pair": "Ni–Ni", "distance_Å": 6.27, "neighbours": 2, "spins": "opposed", "J_meV": 0.19}, {"pair": "Ni–Ni", "distance_Å": 6.58, "neighbours": 6, "spins": "parallel", "J_meV": 0.02}, {"pair": "Ni–Ni", "distance_Å": 9.09, "neighbours": 6, "spins": "opposed", "J_meV": -0.31}]}, "structure": {"cell": {"a": 6.578, "c": 6.271}, "sites": [["Ni", "1a", 0, 0, 0], ["Zr", "1b", 0, 0, 0.5], ["Br", "6k", 0.3148, 0, 0.2425]], "relaxed_in": "r²SCAN+U+rVV10 (U = 2.4 eV on Ni)", "starting_structure": "a calculated one from the Open Quantum Materials Database"}, "ground_state": {"method": "r²SCAN+U+rVV10", "program": "dft", "energy_above_hull_meV_per_atom": 35, "magnetic_order": "antiferromagnetic"}, "notes_on_the_results": {"notes": ["They are fitted to E = −Σ J e·e over pairs of unit vectors, so a positive J favours parallel spins. There are 4 couplings, out to 9.1 Å, which take in those of longer bonds. Of the couplings, 1 is too small to tell from none, and taken as none. The fit misses the energies by 0.02 meV per spin, where those energies span 1.5 meV per spin.", "All of one atom's couplings add up to: Ni +1.58 meV. In such a sum each counts as positive where it favours this order. In the model, parallel spins lie 1.5 meV per spin above this order, with the structure held.", "Cooled in UppASD, the model ends in a spiral or canted state, 0.20 meV per spin below this order. That gain is 20.3% of the cooled state's energy. In that state the Ni–Ni pairs at 6.27 Å that are opposed in this order have a mean cosine of +0.62, and the Ni–Ni pairs at 6.58 Å that are parallel in this order have a mean cosine of −0.50.", "In a classical Monte Carlo (UppASD) the cooled state orders at 5.7 K, against 7.6 K in mean field. Since that state isn't the collinear order that was calculated, neither of its temperatures is given as a value. The order's stiffness depends on distant couplings, which stand in for all longer ones, so the Monte Carlo's figure is rough."]}, "run_times": {"this_property": ["r²SCAN+U+rVV10 single point, 2 runs (16 atoms, 32 k-points, spin-polarised): 21 to 23 s each on 4 vCPUs (Intel Xeon).", "r²SCAN+U+rVV10 single point, 12 runs (spin-polarised): from 6 s (16 atoms, 24 k-points) to 37 s (32 atoms, 12 k-points) on 16 vCPUs (Intel Xeon), summing to 3.6 min.", "UppASD, classical Heisenberg Monte Carlo temperature scan with the model's ground state (2 spins and 14 couplings per cell, supercells of some thousands of spins): 40 s on 16 vCPUs (AMD EPYC).", "Together these used 71 vCPU-minutes."]}}